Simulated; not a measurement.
{"material": "amorphous B₆₂N₂₄H₁₄ at 2.915 g/cm³", "family": "covalent amorphous films", "design": {"base": "B", "second": "H", "second_percent": 14, "third": "N", "third_percent": 24, "fourth": null, "fourth_percent": 0, "packing": 104}, "nominal_atomic_percent": {"B": 62.0, "H": 14.0, "N": 24.0}, "method": "Learned potentials (NEPs) cooled 6 melts of about 110 atoms (starting temperature 3700 to 4000 K) at 8.8 to 35 K/ps, at the design's density. Of several coolings of each, the amorphous one of lowest energy was annealed by the learned potential PET-MAD. The amorphous ones were 6 from NEP89. r²SCAN+rVV10 then relaxed each glass's atoms at 0 K. Springs hindered gas molecules from forming while it was hot, and where there is Si they also hinder any O from bonding to C or H. The density is an input. So fast a quench leaves far more dangling bonds than a real film has, and the composition may really crystallise or unmix. VASP then calculated the cells in r²SCAN+rVV10 at one k-point, without spin. A cell counts as relaxed if no force is over 0.15 eV/Å. A learned potential proposes how the ions follow a strain or a field, and directions in which it slides are pinned. That can leave one cell's modulus a fifth too high. The moduli are Voigt's averages, an upper bound. Neighbours are counted within 0.4 Å of the sum of their covalent radii but not across four-membered rings, and their means are over the atoms other than hydrogen. The mean bond length averages each kind of bond's median, and leaves out bonds to hydrogen. The formation energy is from the elements' crystals and molecules, whose runs had their own cutoff and k-meshes, with no correction. The electrons' responses are plain r²SCAN's. The spectrum is of independent electrons on a finer mesh, with the empty bands raised by HSE06's shift. The index is at 633 nm, from ε∞ in a finite field, with that spectrum's dispersion. A defect's absorption can pull a cell's index below √ε∞.", "check_against_measurements": {"summary": "Against measurements on deposited films, at their measured densities, this method's mean error, and its root-mean-square error in a change, were: Young's modulus 15% high and 31% (9 cases, and 4 with no value); index 31% high and 76% (10 cases, and 7 with no value); dielectric constant κ 4% low and 23% (13 cases, and 1 with no value). Over amorphous materials of all sorts, they were 1% high and 2% for 50 bond lengths, and 1% high and 13% for 53 coordination numbers. The index did no better than predicting no change. No formation energy or thermal conductivity was compared.", "properties": {"Young's modulus": {"bar": "missed, with an error in a change of 31%, against a bar of 22% and 143% for predicting no change", "least_change_taken_as_resolved": "37%"}, "dielectric constant κ": {"bar": "missed, with an error in a change of 23%, against a bar of 15% and 40% for predicting no change", "least_change_taken_as_resolved": "27%"}, "mean bond length": {"bar": "missed, with an error in a change of 2.7% among films, against a bar of 2% and 22% for predicting no change", "least_change_taken_as_resolved": "4%"}, "mean coordination number": {"bar": "missed, with an error in a change of 13% (15% among films), against a bar of 10% and 69% for predicting no change", "least_change_taken_as_resolved": "17%"}}, "failed": {"refractive index": "an error in a change of 76%, against a bar of 3.5% and 18% for predicting no change"}}, "density_g_per_cm3": {"mean": 2.915, "standard_error": 0.0, "cells": 6}, "youngs_modulus_gpa": {"mean": 525.997, "standard_error": 11.576, "cells": 6}, "mean_coordination": {"mean": 4.859, "standard_error": 0.023, "cells": 6}, "mean_bond_length_angstrom": {"mean": 1.648, "standard_error": 0.004, "cells": 6}, "formation_energy_ev_per_atom": {"mean": -0.201, "standard_error": 0.013, "cells": 6}, "pressure_gpa": {"mean": 27.388, "standard_error": 1.134, "cells": 6}, "reuss_lower_bound_on_youngs_modulus_gpa": 514.85, "neighbours": {"B": {"B": {"number": 3.637, "median_distance_angstrom": 1.742}, "H": {"number": 0.206, "median_distance_angstrom": 1.274}, "N": {"number": 1.4, "median_distance_angstrom": 1.526}}, "H": {"B": {"number": 0.913, "median_distance_angstrom": 1.274}, "N": {"number": 0.435, "median_distance_angstrom": 1.025}}, "N": {"B": {"number": 3.614, "median_distance_angstrom": 1.526}, "H": {"number": 0.253, "median_distance_angstrom": 1.025}}}, "notes_on_the_results": {"remarks": ["Cell 1 gave no response to a field. The electrons didn't reach self-consistency.", "Cell 2 gave no response to a field. Its ε∞ was very uneven or far too large, as a level in the gap can make it, and is left out.", "Cell 3 gave no response to a field. Its ε∞ was very uneven or far too large, as a level in the gap can make it, and is left out.", "Cell 4's response to a field is kept, but is doubtful. ", "HSE06's highest filled and lowest empty levels at Γ, which may be a defect's, lie 1.04, 1.24, 1.14, 1.53 eV apart in the cells. It puts the six levels on each side of the gap 0.65 eV further apart, on average, than r²SCAN does."]}, "run_times": ["melt and quenches on learned NEPs in LAMMPS, and an anneal on PET-MAD-S 1.6, 6 runs (108 to 114 atoms): 5,564 to 6,328 s each on 4 vCPUs (AMD EPYC).", "r²SCAN+rVV10 relaxation in VASP, 6 runs (108 to 114 atoms): 324 to 921 s each on 16 vCPUs (AMD EPYC, Intel Xeon).", "r²SCAN response to a field in VASP, with no result: 1,345 s on 16 vCPUs (Intel Xeon).", "r²SCAN+rVV10 elastic constants in VASP, 6 runs (108 to 114 atoms): 587 to 1,777 s each on 16 vCPUs (AMD EPYC, Intel Xeon).", "HSE06 levels in VASP, 4 runs (108 to 114 atoms): 43 to 75 s each on 16 vCPUs (AMD EPYC, Intel Xeon).", "r²SCAN optical spectrum in VASP, 4 runs (108 to 114 atoms): 154 to 330 s each on 16 vCPUs (AMD EPYC, Intel Xeon).", "r²SCAN response to a field in VASP, 3 runs (108 to 114 atoms): 593 to 1,158 s each on 16 vCPUs (AMD EPYC, Intel Xeon).", "r²SCAN+rVV10 force constants in VASP, 3 runs (108 to 114 atoms): 539 to 1,166 s each on 16 vCPUs (AMD EPYC).", "a step, with no result: 2,542 s on 16 vCPUs (AMD EPYC)."]}